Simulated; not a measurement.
{"formula": "Ba2Sr(PO4)2", "space_group": "R-3m", "property": "spin–orbit splittings at the band edges", "method": {"name": "r²SCAN with spin–orbit coupling", "program": "dft", "known_error": "In our tests on 11 semiconductors with no atom heavier than tellurium, r²SCAN's split-off energies were typically 5% under the measured ones (in Carrier and Wei, arXiv:cond-mat/0403409), while its gaps are usually too narrow, and its spin splittings have had only one test against measurement (Sakano et al., arXiv:1205.3005)."}, "notes": ["The bands, and so the gap, were made self-consistent with spin–orbit coupling, with no atom moved.", "The crystal has an inversion, which with time reversal keeps every level twofold, so no band's spins are split.", "Coordinates of k are in the reciprocal axes of the conventional cell.", "The remaining notes are on the crystal's structure and ground state.", "The gap in r²SCAN is typically 20 to 30% too narrow, by our tests."], "structure": {"cell": {"a": 5.547, "c": 20.773}, "sites": [["Ba", "6c", 0, 0, 0.2072], ["Sr", "3a", 0, 0, 0], ["P", "6c", 0, 0, 0.4035], ["O", "6c", 0, 0, 0.33], ["O", "18h", 0.1521, 0.8479, 0.5712]], "relaxed_in": "r²SCAN", "starting_structure": "a calculated one from the Materials Project"}, "values": {"r²SCAN_gap_without_the_coupling_eV": 6.12, "r²SCAN_gap_with_the_coupling_eV": 6.11, "valence_top_at": "zone-boundary point k = (0, 0, 1.5)", "conduction_bottom_at": "near k = (0, 0.19, 1.49)", "valence_spin_splitting_meV": 0, "valence_spin_splitting_coefficient_α_eV_Å": 0, "conduction_spin_splitting_meV": 0, "conduction_spin_splitting_coefficient_α_eV_Å": 0}, "ground_state": {"method": "r²SCAN", "program": "dft", "energy_above_hull_meV_per_atom": 9, "magnetic_order": "none"}, "notes_on_the_results": {"notes": ["Without the coupling, neither edge is a threefold level that lies clear of the other bands, so no split-off energy is given."]}, "run_times": {"this_property": ["r²SCAN+SOC single point with band energies (13 atoms, 4×4×4 k-mesh, with a search for the band edges over many further k-points): 13 s on 16 vCPUs (AMD EPYC)."]}}